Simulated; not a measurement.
{"formula": "La2Mg4CoPt", "space_group": "Amm2", "property": "magnetocrystalline anisotropy and orbital moments", "method": {"name": "r²SCAN with spin–orbit coupling, in the projected form, by second variation, summed by tetrahedra", "program": "dft", "known_error": "On 20 ferromagnetic metals in our tests, given their measured structures and orders, it had the measured easy direction for 16 and the anisotropy constant within a factor of two for 10, but another order can reverse its sign. r²SCAN has no unique form for spins that can tilt. On 60 random magnets with small cells, in the DFT code but with smearing, older PAW data and coarser k-meshes, the spin–orbit part in its multicollinear form, which we trust less, differed from the projected form's by a median of 21%, and had the other sign for 6. In the projected form, second variation came within 10% of self-consistent runs for 56 of the 58 of those that had both."}, "notes": ["These values belong to the calculated collinear order, which may well not be the real one, and another order would have others.", "With so heavy an element, second variation can be a third off a self-consistent result.", "The anisotropy is for 0 K, and includes the dipolar energy. We haven't tested the orbital moments against measurements.", "An element's sites are numbered as they come in the structure.", "The remaining notes are on the crystal's structure and ground state.", "r²SCAN puts the magnetic metals Cr, Fe and Co too low in energy beside many of their compounds, so one that has been made can seem unstable, most of all where that element is among its competing phases.", "r²SCAN can give a metal moments that are too large, or that the real one lacks, and can choose the wrong order."], "caution": "Some of these results are doubtful; see the notes after them.", "values": {"anisotropy_constant_MJ_per_m3": 0.25, "anisotropy_energy_meV_per_magnetic_atom": 0.29, "easy_axis": "c", "direction_is_clear_of_the_k_point_error": false, "spin_magnetisation_T": 0.08, "orbital_moments_μB": {"spins along c": {"La1": -0.004, "La2": -0.002, "Co": 0.072, "Pt": 0.005}, "spins along a": {"La1": -0.01, "La2": 0.012, "Co": 0.078, "Pt": -0.002}}}, "structure": {"cell": {"a": 8.472, "b": 4.258, "c": 10.389}, "sites": [["La", "2a", 0, 0, 0], ["La", "2b", 0.5, 0, 0.1158], ["Mg", "4c", 0.1953, 0, 0.7133], ["Mg", "4c", 0.306, 0, 0.4], ["Co", "2a", 0, 0, 0.284], ["Pt", "2b", 0.5, 0, 0.8282]], "relaxed_in": "r²SCAN", "starting_structure": "a calculated one from the Open Quantum Materials Database"}, "ground_state": {"method": "r²SCAN", "program": "dft", "energy_above_hull_meV_per_atom": 60, "magnetic_order": "ferromagnetic"}, "notes_on_the_results": {"notes": ["Spin–orbit coupling is added to the collinear state by second variation. In r²SCAN the spin moments within atomic spheres are La1 −0.09, Co 1.66 μB.", "The easiest direction comes out as c. Spins along a cost 0.291 meV per magnetic atom more, and along b, the hardest, 0.294. The barrier between the first two is K = 0.249 MJ/m³, to within about 0.138 from the k-points and how they are summed. K is too near its error, so which direction is easier isn't settled.", "In meV per magnetic atom, the energy along a less that along c is made of +0.039 from spin–orbit coupling in second variation with smearing, +0.252 from removing the smearing and +0.000 from the dipolar fields between the atoms (without a sample's shape). Half the change in each element's spin–orbit energy is La −0.029, Mg +0.002, Co −0.018, Pt −0.043. That splits what two elements cause together equally between them, and would add up to the first part if second order were exact. Here the shares add up to −0.087, which is far from it, so they are at best a rough guide to which element causes the anisotropy.", "Orbital moments are means over a site's atoms, projected on orthogonalised (Löwdin) atomic orbitals, in second variation, and positive where parallel to the atom's spin.", "The anisotropy field 2|K|/M would be 7.9 T and the hardness 7.08, but no field, magnetic hardness or energy product is given as a value, since K's sign isn't settled.", "The dipolar part is summed over the spin density of the run without spin–orbit coupling. It leaves out each atom's field on itself, taking an atom to be all the points that lie nearest to it. With touching spheres as the atoms, it would be −0.001 meV per magnetic atom, in place of +0.000.", "In its projected form, r²SCAN sees the spin density only along the direction that is being tested, so a tilt of the spins away from that direction has no exchange field.", "By the DFT code's own check, second variation's spin–orbit part may be off even in sign, through terms of higher order in the coupling or too coarse a k-mesh.", "The finest k-mesh has 8,100 points. The directions' energies are summed on it by tetrahedra, which have no smearing but converge more slowly with the k-mesh. The density, the spin and orbital moments and the elements' shares have a Gaussian smearing of 0.1 eV. The PAW data and the cutoff, of 627 eV, are the defaults of the DFT code."]}, "run_times": {"this_property": ["r²SCAN single point (8 atoms, 300 k-points, spin-polarised): 79 s on 4 vCPUs (Intel Xeon).", "NumPy and SciPy, dipolar sum over the spin density: 4 s on 4 vCPUs (Intel Xeon).", "r²SCAN single point with force-theorem magnetic anisotropy, continued from the converged state, 2 runs (8 atoms, 300 k-points, spin-polarised): 11 min (2,400-point k-mesh for the non-self-consistent bands) and 25 min (8,100-point k-mesh for the non-self-consistent bands) on 4 vCPUs (Intel Xeon).", "Together these used 2.5 vCPU-hours."]}}